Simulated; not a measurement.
{"formula": "Mg3Pd", "space_group": "Cmcm", "property": "relaxed structure and formation energy", "method": {"name": "r²SCAN", "program": "dft", "known_error": "On alloys and other crystals with few anions or none in our tests, it missed measured formation enthalpies by 0.05 eV per atom and volumes by 1.5% on average. Its competing phases and elements may have used any of our builds. Put on one zero, their energies agreed within 0.13 meV per atom in nine of ten, but about one magnetic run in fifty ended in another state."}, "notes": ["The hull is built from a list of measured and predicted phases of these elements, in the same method. Most of those were relaxed by a learned potential and then loosely by DFT, which in a few left the potential's cell as it was.", "In our tests the cohesive energies of 22 transition metals missed by 0.4 eV per atom on average, and a compound carries its elements' errors in proportion.", "The states at the Fermi level are averaged over about 0.1 eV.", "A label such as Mg1 counts that element's sites, in the structure's order.", "The formation energy is relative to hcp Mg and fcc Pd (ferromagnetic in r²SCAN, unlike the real metal; the moments lower that metal by about 10 meV per Pd atom)."], "structure": {"cell": {"a": 3.902, "b": 9.848, "c": 8.205}, "sites": [["Mg", "4c", 0, 0.0531, 0.25], ["Mg", "8f", 0, 0.3531, 0.0614], ["Pd", "4c", 0, 0.7503, 0.25]], "relaxed_in": "r²SCAN", "before_relaxation": {"source": "a calculated one from the Alexandria database", "space_group": "Cmcm", "cell": {"a": 3.544, "b": 10.621, "c": 8.442}, "sites": [["Mg", "4c", 0, 0.052, 0.25], ["Mg", "8f", 0, 0.3596, 0.0535], ["Pd", "4c", 0, 0.7494, 0.25]]}}, "values": {"formation_energy_eV_per_atom": -0.384, "energy_above_hull_meV_per_atom": 35, "cohesive_energy_eV_per_atom": 2.69, "band_gap_eV": 0.0, "states_at_fermi_level_per_eV_per_atom": 0.35, "unenhanced_sommerfeld_coefficient_mJ_per_K2_per_mol_of_atoms": 0.82, "density_g_per_cm3": 3.78, "volume_Å3_per_atom": 19.71, "magnetic_order": "none", "dimensions_of_bonding": 3, "is_polar": false, "nearest_neighbours_Å": {"Mg–Pd": 2.69}, "neighbours": {"Mg1": "3 Pd (2 at 2.75 and 1 at 2.98 Å) and 10 Mg (4 at 3.18, 2 at 3.33 and 4 at 3.35 Å)", "Mg2": "3 Pd (2 at 2.69 and 1 at 2.75 Å) and 9 Mg at 2.99 to 3.35 Å", "Pd": "9 Mg (4 at 2.69, 4 at 2.75 and 1 at 2.98 Å)"}, "shortest_distances_of_other_pairs_Å": {"Pd–Pd": 3.9}, "lowest_mixture_of_other_formulas": [{"formula": "Mg5Pd2", "space_group": "P6_3/mmc", "share_of_atoms": 0.515, "formation_energy_eV_per_atom": -0.468, "structure_is_from": "the Materials Project"}, {"formula": "Mg26Pd7", "space_group": "Fm-3", "share_of_atoms": 0.485, "formation_energy_eV_per_atom": -0.366, "structure_is_by_analogy": true}], "energy_above_that_mixture_meV_per_atom": 35}, "measured": ["Measured on Mg3Pd (P63cm): volume 19.39 Å³/atom (293 K, diffraction)."], "notes_on_the_results": {"notes": ["DFT reaches this structure both by itself and after a learned potential has taken the relaxation's first steps. No distortion of lower symmetry was looked for, except any that an order of spins or orbitals brings, so the crystal may be unstable against one.", "Another structure of this formula, a measured one (COD 8102899) in space group P6_3cm, lies 32 meV per atom below the crystal. That structure has a formation energy of −0.416 eV per atom and 19.2 Å³ per atom, and is listed with 24 atoms in its primitive cell. On its own mesh of k-points, that structure's gap is zero in r²SCAN.", "No moments survive from a start with parallel spins."]}, "run_times": {"relaxation_and_ground_state": ["The learned potential PET-MAD, first guess at the structure, which DFT may not use (8 atoms): 13 s on 4 vCPUs (AMD EPYC).", "r²SCAN single point, 5 runs (8 atoms): from 12 s (240 k-points, light settings) to 33 s (600 k-points) on 4 vCPUs (Intel Xeon), summing to 97 s.", "r²SCAN relaxation, 4 runs (8 atoms): from 10 s to 18 s (both of those: 240 k-points, 10 steps) on 16 vCPUs (Intel Xeon), summing to 57 s.", "r²SCAN relaxation (8 atoms, 96 k-points, 6 steps): 22 s on 4 vCPUs (Intel Xeon).", "r²SCAN single point with band energies (8 atoms, 320 k-points, bands at 238 k-points): 9 s on 16 vCPUs (Intel Xeon).", "Together these used 26 vCPU-minutes."]}}